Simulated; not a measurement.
{"material": "amorphous SiO₂/largely crystalline HfO₂ with an oxide layer of 50% Gd and 50% Sc, at 3.6×10¹⁴ cations/cm²", "family": "thinner and thicker dipole layers between amorphous silica and largely crystalline hafnia", "design": {"dopant": "Gd", "codopant": "Sc", "share": 50, "cations": 4}, "added_cations_1e14_per_cm2": {"Gd": 1.81, "Sc": 1.81}, "method": "Learned potentials made this structure. NEP89 quenched the two films, and PET-MAD relaxed them, and then, with every mass set to 25 u, melted the middle of the stack at 5000 K, held it at 3200 K for 4.5 ps, cooled it to 1400 K in 9 ps and then to 100 K, and relaxed it. r²SCAN in VASP at 420 eV (PAW, Γ point, dipole correction) then relaxed it for up to 12 steps, towards 0.12 eV/Å. Atoms tagged 0 stayed where the potentials put them, and those tagged 2 moved as one body. A threshold shift is the vacuum step of a blank, which is the same stack with a layer of HfO₂, less this stack's. The learned potential is poor for open 4f shells, so it melted Y in place of Gd, and only the DFT relaxation tells the two apart. There Gd is trivalent, with its 4f electrons held in the core, so their levels are left out of the gap. Our DFT code has no PAW file of Eu, Gd or Yb with 4f in the core, so VASP calculated these cells. The undoped ones are our DFT code's. The blank's layer has as many cations as this one. What HSE06 adds to the blank is taken from a blank with eight. No cell was tested for whether bonds still join the silica to the hafnia.", "check_against_measurements": "At this dose the method failed its check. With La, Al and Y, mean shifts from the blank were 0.165 V off, where predicting no shift gives 0.166, though the three came out in the measured order. From the stack with no layer, which wasn't the check's zero, they were 0.05 V off. The measured values were interpolated or scaled from other doses, and the other elements and quantities are unchecked at this one. Measured with Gd alone, in other stacks: about −0.35 V from a cap of unknown dose, though +0.11 V without the gate's silicon overlayer (Caraveo-Frescas et al., Applied Physics Letters, 2012). Measured with Sc alone, in other stacks: −0.05 V for a whole film of its oxide, with fixed charge taken out (Adachi et al., ECS Transactions 11(4), 157, 2007).", "limits": "There is no silicon channel, gate metal or fixed charge, and the layer was put at the interface by hand. The potentials have no explicit long-range electrostatics. PET-MAD's energies favour large dipoles more than r²SCAN's do, so it probably exaggerates differences between layers. The slab's free faces can set its gap. The melt's height is fixed by an assumed volume for each oxide, which the added thickness mostly repeats.", "note": "This is one small glass. Its step scatters from glass to glass by 0.6 to 1.2 V, depending on the layer, so only the mean of many is a prediction. A state's shares are of its weight inside VASP's PAW spheres, and another division would give other shares.", "zero_of_the_shifts": "The blank only adds HfO₂ to HfO₂, which should shift nothing, yet its vacuum step lies 0.21 ± 0.05 V from that of the stack with no layer, for an unknown cause. So the zero of these shifts is unsure by about that much, and those from the blank were mostly more negative than the measured ones. This layer's mean shift is negative from the blank and positive from the stack with no layer, so the calculation doesn't show which way it moves a threshold.", "threshold_shift_of_all_cells_V": {"mean": -0.132, "standard_error": 0.083, "cells": 128, "mean_from_the_stack_with_no_layer": 0.081}, "r2SCAN": {"vacuum_step_hafnia_less_silica_eV": -1.079, "slab_gap_eV": 4.13, "highest_filled_state_shares": {"O": 0.86, "Si": 0.0, "Hf": 0.07, "Gd": 0.0, "Sc": 0.06}, "lowest_empty_state_shares": {"O": 0.2, "Si": 0.02, "Hf": 0.51, "Gd": 0.17, "Sc": 0.1}, "threshold_shift_V": 0.415, "largest_force_left_eV_per_angstrom": 0.068, "dopants": {"Gd": {"effective_coordination_number": 5.33, "oxygen_bond_angstrom": 2.301, "share_of_its_oxygens_on_Si": 0.18, "share_of_its_oxygens_on_Hf": 0.91}, "Sc": {"effective_coordination_number": 4.33, "oxygen_bond_angstrom": 2.038, "share_of_its_oxygens_on_Si": 0.33, "share_of_its_oxygens_on_Hf": 0.67}}, "Si_O_Si_bridges": 45, "oxygens_on_one_Si": 6, "O_O_bonds": 0}, "structure_from_the_learned_potentials": {"cell_angstrom": [10.5, 10.5, 28.0], "elements": "O Si Si O Si Si O O O O O O O O Si Si O Si O O Si O Si O O O O O O O O O Si Si Si Si O Si O O O O O O O O O Si Si Si O O Si O Si Si Si O O Si O Si O O O O O O O O Si O O O O Hf O Hf Hf O O Hf O O Hf O O O O O O O O O Hf O O O O Hf Hf O Hf Hf Hf O O Hf O Hf O O Hf Hf Hf O Hf O Hf Hf O Hf O O O O O O O O O O O O Hf O O Hf O O Hf Hf O O Gd O O Sc O Sc Gd O O O", "tags": "0011110101001001111010101000011110000011100111111000010001011110000010012121122121112112222211121212122112222122222112121111111221211112222112121111111111", "positions_angstrom": [[3.792, 8.636, 7.885], [7.759, 6.128, 6.152], [9.68, 0.722, 9.355], [5.961, 0.163, 10.457], [10.136, 8.93, 8.837], [2.728, 0.352, 11.916], [2.529, 9.743, 5.956], [4.257, 5.225, 10.12], [0.84, 8.974, 7.759], [9.647, 7.438, 9.12], [9.82, 1.981, 8.288], [0.315, 0.647, 6.268], [1.136, 0.291, 12.309], [5.934, 2.507, 5.862], [5.158, 8.145, 8.626], [6.645, 2.973, 11.791], [8.029, 3.75, 11.985], [3.133, 1.35, 9.226], [2.856, 4.472, 12.142], [5.305, 6.587, 8.244], [10.477, 1.461, 12.064], [7.894, 6.068, 7.763], [4.348, 5.089, 11.749], [7.062, 10.428, 5.816], [6.509, 2.555, 10.237], [6.581, 5.103, 5.704], [7.075, 1.338, 8.014], [5.059, 8.904, 5.578], [7.426, 7.683, 5.743], [5.018, 8.348, 10.238], [3.913, 9.825, 12.377], [9.395, 1.345, 10.828], [8.638, 5.24, 11.74], [0.003, 4.905, 6.291], [1.467, 10.311, 7.041], [2.9, 5.617, 6.085], [6.392, 8.9, 7.884], [5.436, 4.038, 6.169], [5.383, 3.892, 12.117], [4.669, 6.345, 12.678], [7.541, 6.388, 11.899], [0.161, 3.307, 6.138], [8.515, 2.015, 5.965], [9.72, 5.388, 12.92], [5.324, 0.946, 16.353], [0.267, 10.047, 9.886], [2.746, 2.767, 9.959], [8.165, 2.082, 14.004], [6.077, 1.317, 9.302], [7.073, 1.446, 6.395], [10.377, 5.223, 7.89], [4.625, 1.343, 8.593], [3.629, 8.592, 6.249], [9.054, 5.152, 10.157], [6.535, 8.962, 6.245], [9.963, 1.967, 6.668], [4.356, 5.309, 8.509], [0.804, 2.837, 11.783], [9.2, 5.596, 5.57], [2.392, 3.04, 11.554], [2.984, 0.19, 10.33], [5.244, 9.513, 11.366], [8.891, 10.005, 8.528], [1.372, 5.433, 5.617], [4.016, 4.548, 5.498], [2.956, 5.472, 7.71], [5.168, 4.098, 7.784], [2.117, 0.875, 8.114], [9.563, 1.559, 13.376], [3.246, 7.139, 5.677], [9.157, 5.873, 8.743], [6.872, 1.821, 12.973], [4.268, 7.444, 22.502], [9.534, 3.971, 16.869], [0.771, 10.258, 22.457], [5.876, 0.016, 18.292], [9.406, 8.971, 16.805], [0.77, 3.638, 20.967], [4.271, 8.89, 20.98], [7.806, 6.4, 18.513], [6.022, 5.053, 20.486], [2.59, 5.314, 18.435], [4.296, 9.091, 18.855], [6.231, 9.13, 12.592], [4.269, 3.637, 20.969], [7.676, 9.087, 18.776], [7.81, 1.11, 15.273], [6.022, 10.303, 20.496], [0.769, 5.003, 22.442], [7.768, 10.257, 22.457], [7.772, 5.004, 22.442], [2.52, 5.052, 20.486], [7.858, 3.857, 18.803], [5.944, 6.457, 16.803], [2.63, 10.348, 18.324], [7.767, 2.2, 22.498], [7.193, 8.073, 14.86], [7.767, 7.444, 22.501], [6.145, 3.55, 16.975], [6.019, 6.3, 22.072], [7.698, 7.736, 16.876], [4.268, 2.198, 22.5], [0.77, 8.891, 20.982], [0.815, 2.784, 17.002], [7.948, 2.622, 16.936], [2.52, 2.523, 20.685], [9.52, 7.777, 20.691], [7.77, 8.891, 20.981], [9.518, 10.303, 20.501], [6.065, 5.114, 18.359], [6.019, 7.776, 20.689], [2.519, 10.304, 20.498], [9.519, 6.298, 22.072], [9.518, 1.056, 22.081], [2.519, 6.299, 22.072], [0.756, 9.54, 18.782], [9.496, 5.319, 18.386], [0.77, 2.2, 22.497], [9.347, 10.268, 18.324], [6.019, 1.052, 22.079], [2.515, 3.942, 17.008], [9.92, 5.015, 14.866], [0.754, 3.816, 18.833], [4.257, 1.144, 18.636], [2.715, 8.968, 16.832], [9.22, 6.378, 16.325], [9.858, 1.428, 17.296], [9.519, 2.524, 20.687], [4.274, 10.256, 22.454], [5.934, 9.057, 16.802], [4.271, 5.003, 22.443], [4.304, 6.426, 18.816], [0.779, 6.392, 18.29], [2.236, 1.361, 17.064], [4.351, 7.696, 17.286], [9.52, 5.052, 20.485], [6.018, 2.524, 20.686], [7.768, 3.639, 20.968], [2.52, 7.778, 20.69], [4.304, 3.901, 18.767], [4.264, 2.596, 16.913], [2.52, 1.054, 22.08], [7.569, 1.098, 18.212], [0.77, 7.444, 22.501], [6.251, 10.163, 14.798], [8.284, 3.49, 14.782], [0.86, 3.577, 15.096], [6.424, 7.218, 13.188], [1.009, 6.221, 14.922], [2.628, 4.768, 15.114], [0.841, 7.686, 16.525], [3.175, 1.852, 12.36], [4.007, 3.408, 15.125], [2.992, 6.359, 16.588]]}, "structure_after_r2SCAN": {"cell_angstrom": [10.5, 10.5, 28.0], "elements": "O Si Si O Si Si O O O O O O O O Si Si O Si O O Si O Si O O O O O O O O O Si Si Si Si O Si O O O O O O O O O Si Si Si O O Si O Si Si Si O O Si O Si O O O O O O O O Si O O O O Hf O Hf Hf O O Hf O O Hf O O O O O O O O O Hf O O O O Hf Hf O Hf Hf Hf O O Hf O Hf O O Hf Hf Hf O Hf O Hf Hf O Hf O O O O O O O O O O O O Hf O O Hf O O Hf Hf O O Gd O O Sc O Sc Gd O O O", "tags": "0011110101001001111010101000011110000011100111111000010001011110000010012121122121112112222211121212122112222122222112121111111221211112222112121111111111", "positions_angstrom": [[3.792, 8.636, 7.885], [7.759, 6.128, 6.152], [9.662, 0.708, 9.331], [5.986, 0.125, 10.416], [10.14, 8.915, 8.84], [2.751, 0.322, 11.914], [2.529, 9.743, 5.956], [4.233, 5.221, 10.119], [0.84, 8.974, 7.759], [9.653, 7.428, 9.151], [9.82, 1.981, 8.288], [0.315, 0.647, 6.268], [1.158, 0.235, 12.296], [5.934, 2.507, 5.862], [5.158, 8.145, 8.626], [6.607, 2.947, 11.766], [8.016, 3.681, 11.932], [3.14, 1.338, 9.22], [2.827, 4.44, 12.137], [5.305, 6.587, 8.244], [10.482, 1.387, 12.015], [7.894, 6.068, 7.763], [4.322, 5.07, 11.741], [7.062, 10.428, 5.816], [6.44, 2.554, 10.217], [6.581, 5.103, 5.704], [7.075, 1.338, 8.014], [5.059, 8.904, 5.578], [7.426, 7.683, 5.743], [4.98, 8.322, 10.225], [3.963, 9.825, 12.374], [9.365, 1.307, 10.802], [8.578, 5.178, 11.642], [0.003, 4.905, 6.291], [1.467, 10.311, 7.041], [2.9, 5.617, 6.085], [6.392, 8.9, 7.884], [5.436, 4.038, 6.169], [5.367, 3.887, 12.115], [4.591, 6.31, 12.712], [7.406, 6.262, 11.694], [0.161, 3.307, 6.138], [8.515, 2.015, 5.965], [9.652, 5.419, 12.798], [5.309, 0.834, 16.145], [0.263, 10.044, 9.878], [2.757, 2.756, 9.945], [8.169, 2.019, 13.901], [6.074, 1.302, 9.287], [7.073, 1.446, 6.395], [10.377, 5.223, 7.89], [4.625, 1.343, 8.593], [3.629, 8.592, 6.249], [9.068, 5.065, 10.098], [6.535, 8.962, 6.245], [9.963, 1.967, 6.668], [4.356, 5.309, 8.509], [0.789, 2.772, 11.72], [9.2, 5.596, 5.57], [2.375, 3.008, 11.53], [3.01, 0.173, 10.326], [5.258, 9.487, 11.324], [8.895, 9.984, 8.499], [1.372, 5.433, 5.617], [4.016, 4.548, 5.498], [2.956, 5.472, 7.71], [5.168, 4.098, 7.784], [2.117, 0.875, 8.114], [9.563, 1.455, 13.316], [3.246, 7.139, 5.677], [9.157, 5.873, 8.743], [6.854, 1.754, 12.896], [4.344, 7.34, 22.202], [9.646, 3.911, 16.628], [0.846, 10.154, 22.157], [5.93, -0.058, 18.052], [9.446, 8.928, 16.514], [0.846, 3.534, 20.667], [4.346, 8.786, 20.68], [7.869, 6.29, 18.251], [6.098, 4.949, 20.185], [2.665, 5.239, 18.151], [4.364, 9.001, 18.578], [6.27, 9.032, 12.486], [4.345, 3.534, 20.669], [7.778, 8.981, 18.508], [7.837, 1.047, 15.168], [6.097, 10.199, 20.195], [0.845, 4.9, 22.142], [7.843, 10.154, 22.156], [7.848, 4.901, 22.142], [2.596, 4.948, 20.186], [7.954, 3.768, 18.536], [6.02, 6.367, 16.532], [2.718, 10.274, 18.041], [7.843, 2.096, 22.198], [7.294, 7.974, 14.673], [7.843, 7.341, 22.2], [6.216, 3.432, 16.763], [6.094, 6.196, 21.772], [7.785, 7.659, 16.666], [4.343, 2.094, 22.2], [0.846, 8.788, 20.682], [0.899, 2.712, 16.726], [8.049, 2.561, 16.772], [2.596, 2.419, 20.384], [9.596, 7.673, 20.39], [7.845, 8.787, 20.68], [9.594, 10.2, 20.2], [6.129, 5.027, 18.078], [6.094, 7.673, 20.389], [2.594, 10.2, 20.197], [9.594, 6.195, 21.772], [9.594, 0.952, 21.781], [2.595, 6.196, 21.772], [0.837, 9.446, 18.453], [9.593, 5.251, 18.127], [0.845, 2.096, 22.196], [9.418, 10.193, 18.043], [6.094, 0.949, 21.778], [2.574, 3.878, 16.729], [9.99, 4.952, 14.69], [0.837, 3.737, 18.555], [4.323, 1.063, 18.421], [2.848, 8.921, 16.542], [9.309, 6.317, 16.112], [9.938, 1.378, 17.081], [9.594, 2.421, 20.386], [4.349, 10.152, 22.154], [6.023, 8.963, 16.585], [4.346, 4.9, 22.142], [4.383, 6.334, 18.539], [0.863, 6.311, 18.014], [2.324, 1.304, 16.812], [4.435, 7.608, 17.021], [9.596, 4.948, 20.184], [6.093, 2.42, 20.385], [7.844, 3.535, 20.667], [2.596, 7.674, 20.39], [4.357, 3.82, 18.483], [4.312, 2.521, 16.67], [2.595, 0.951, 21.779], [7.639, 0.991, 17.971], [0.845, 7.34, 22.201], [6.292, 10.09, 14.61], [8.314, 3.437, 14.643], [0.921, 3.493, 14.824], [6.431, 7.116, 13.097], [1.072, 6.13, 14.68], [2.709, 4.705, 14.829], [0.928, 7.668, 16.254], [3.169, 1.834, 12.343], [4.109, 3.343, 14.892], [3.074, 6.296, 16.32]]}, "run_times": ["melt and quench of 2 cells with the learned potential PET-MAD, 64 runs (154 atoms): 2,725 to 5,747 s each on 4 vCPUs (AMD EPYC, Intel Xeon).", "r²SCAN relaxation in VASP, 128 runs (154 atoms): 889 to 4,118 s each on 16 vCPUs (AMD EPYC, Intel Xeon).", "HSE06 single point in VASP, 4 runs (154 atoms): 1,072 to 1,148 s each on 16 vCPUs (AMD EPYC, Intel Xeon)."]}